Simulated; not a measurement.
{"formula": "Ta4MnSi", "space_group": "P4/mcc", "property": "plasma frequency and Fermi velocity", "method": {"name": "r²SCAN", "program": "The DFT code and BoltzTraP2 26.3.1", "known_error": "In our tests on 28 metals, its plasma frequencies missed the measured ones by 13% in the median and were mostly too high, most of all in the magnets Fe and FeSn, at 1.7 and 2.6 times the measured."}, "notes": ["BoltzTraP2 interpolated the bands from 936 irreducible k-points. The sums over the Fermi surface are at 300 K, without spin–orbit coupling. The plasma frequency is Drude's, unscreened. All electrons are taken to have one mean free path λ, which isn't calculated. Correlations that make electrons heavier are left out.", "These are the figures of the magnetic order that is given, and can change much with that order.", "The remaining notes are on the crystal's structure and ground state.", "r²SCAN can give a metal moments that are too large, or that the real one lacks, and can choose the wrong order."], "structure": {"cell": {"a": 6.212, "c": 5.046}, "sites": [["Ta", "8m", 0.1547, 0.3341, 0], ["Mn", "2a", 0, 0, 0.25], ["Si", "2c", 0.5, 0.5, 0.25]], "relaxed_in": "r²SCAN", "starting_structure": "a calculated one from the Alexandria database"}, "values": {"plasma_frequency_eV": 1.98, "rms_fermi_velocity_1e5_m_per_s": 1.8, "resistivity_times_mean_free_path_1e-16_ohm_m2": 24.6, "lowest_plasma_frequency_eV": 1.9, "highest_plasma_frequency_eV": 2.13, "resistivity_times_mean_free_path_along_best_axis_1e-16_ohm_m2": 24.2, "resistivity_times_mean_free_path_along_worst_axis_1e-16_ohm_m2": 24.8}, "ground_state": {"method": "r²SCAN", "program": "dft", "energy_above_hull_meV_per_atom": 92, "magnetic_order": "antiferromagnetic"}, "notes_on_the_results": {"notes": ["The plasma frequency is 1.90 eV in the ab plane and 2.13 along c, with a root mean square of 1.98. On their own k-mesh, these sums have 0.75 states per eV and atom at the Fermi level.", "The resistivity times λ is 24.8 × 10⁻¹⁶ Ω m² in the ab plane and 24.2 along c, with a harmonic mean of 24.6."]}, "run_times": {"this_property": ["r²SCAN single point with band energies, 12 runs (24 atoms, 216 k-points, spin-polarised): from 52 s (bands at 189 k-points) to 3.4 min (bands at 320 k-points) on 16 vCPUs, summing to 24 min.", "BoltzTraP2, band interpolation and Boltzmann transport, 5 runs (24 atoms, 22 bands): from 3 s (30 irreducible k-points) to 15 s (936 irreducible k-points) on 4 vCPUs (AMD EPYC), summing to 33 s.", "Together these used 6.5 vCPU-hours."]}}